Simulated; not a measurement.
{"formula": "Ba3SiO5", "space_group": "I4/mcm", "property": "band gap's change with temperature", "method": {"name": "the non-adiabatic theory of Allen, Heine and Cardona, with r²SCAN's electrons and harmonic phonons from displaced atoms in a supercell", "program": "VASP 6.6.1, with our DFT code for the Born charges and the electronic permittivity; UPET 0.3.1 for the learned potentials; phonopy 4.13.0 to test the phonons; and our own scripts for the force constants, the longest polar waves and Fröhlich's estimate", "known_error": "In our tests on tetrahedral group IV, III–V and II–VI semiconductors, 12 slopes near 300 K were typically 12% off measurement, mostly too gentle, and 15 zero-point shifts 40% off (most against the values in Miglio et al., arXiv:2011.12765), mostly too large in size, but other crystals may err far more: in LiH the method missed nearly all of the gap's measured fall from 0 to 300 K."}, "notes": ["Each shift, and each change of the cell, is from the static crystal, whose atoms are at rest. A band edge's shift is positive upward in energy. The edges' wave vectors are the ground state's, and a real or warm crystal may order its valleys otherwise. Excitons, spin–orbit coupling and the phonons' anharmonicity are left out.", "The phonons were calculated in one supercell, of 72 atoms and with one wave vector for its electrons, and interpolated to a mesh of 12×12×12, with a correction for longer polar waves.", "A broadening of the levels by 20 meV leaves the polar phonons' part of the slope unsure by about 20%, and usually too steep.", "Fröhlich's binding, αħω, is what the field of the polar phonons alone would give a carrier at its band edge, and is only for comparison. Its mass is the square of the mean of √m over directions and over the edge's bands, a polar phonon's energy from the edge.", "A band edge's k is in the reciprocal vectors of the cell that is given.", "The remaining notes are on the crystal's structure and ground state.", "The gap in r²SCAN is typically 20 to 30% too narrow, by our tests."], "caution": "Some of these results are doubtful; see the notes after them.", "structure": {"cell": {"a": 7.299, "c": 11.273}, "sites": [["Ba", "4a", 0, 0, 0.25], ["Ba", "8h", 0.1824, 0.6824, 0], ["Si", "4b", 0, 0.5, 0.25], ["O", "4c", 0, 0, 0], ["O", "16l", 0.1272, 0.6272, 0.3373]], "relaxed_in": "r²SCAN", "starting_structure": "a measured one from the Crystallography Open Database"}, "values": {"slope_at_300_K_meV_per_K": null, "zero_point_shift_meV": null, "shift_at_300_K_meV": null, "change_from_0_to_300_K_meV": null, "band_gap_at_300_K_in_r²SCAN_eV": null, "by_vibrations_at_a_fixed_lattice": {"slope_at_300_K_meV_per_K": -0.83, "zero_point_shift_meV": -475, "shift_at_300_K_meV": -620}, "valence_edge_at_a_fixed_lattice": {"at": "Γ", "slope_at_300_K_meV_per_K": 0.46, "zero_point_shift_meV": 240, "shift_at_300_K_meV": 324}, "conduction_edge_at_a_fixed_lattice": {"at": "the zone-boundary point k = (0, 0, 1)", "slope_at_300_K_meV_per_K": -0.36, "zero_point_shift_meV": -234, "shift_at_300_K_meV": -296}, "frohlich_coupling": {"hole": 6.1, "electron": 6.4}, "frohlich_binding_meV": {"hole": 279, "electron": 291}, "frohlich_mass_m_e": {"hole": 2.1, "electron": 2.3}, "mean_electronic_permittivity": 3.6, "mean_static_permittivity": 22.1, "mean_polar_phonon_meV": 46, "mean_phonon_meV": 38, "rms_displacement_along_one_axis_pm": {"O": {"0 K": 6.7, "300 K": 11.8}, "Si": {"0 K": 4.3, "300 K": 7.6}, "Ba": {"0 K": 3.8, "300 K": 9.3}}}, "ground_state": {"method": "r²SCAN", "program": "our DFT code", "energy_above_hull_meV_per_atom": 0, "band_gap_eV": 4.01, "magnetic_order": "none"}, "notes_on_the_results": {"notes": ["The thermal expansion is left out, since in the learned potential PET-OMAD, which relaxes the structure in place of DFT, some modes change so steeply with strain that the approximation fails by 300 K, as it does near a soft mode or in a very anharmonic crystal.", "Taken at face value it gives a mean linear coefficient of 21.0 × 10⁻⁶/K.", "Without the expansion there are no totals, and the values at a fixed lattice aren't those of a real crystal.", "Halving that mesh moves the shifts at 0 and 300 K by 15 and 22 meV, and the slope by 0.06 meV/K.", "A hole couples so strongly that it may well trap itself, which this theory leaves out.", "An electron couples so strongly that it may well trap itself, which this theory leaves out.", "In VASP's runs for the vibrations, the gap between the wave vectors of the ground state's edges is 4.01 eV before any shift."]}, "run_times": {"this_property": ["Our DFT code, r²SCAN single point (18 atoms, 32 k-points): 8 s on 4 vCPUs (AMD EPYC).", "Our DFT code, r²SCAN DFPT permittivity and Born charges with their ground state (18 atoms, 32 k-points, 32-point k-mesh for the density and further k-points of its own for the field's response): 11 s on 16 vCPUs (AMD EPYC).", "The learned potential PET-OMAD, relaxation, and quasi-harmonic phonons in supercells (18-atom unit cell): 1.7 min on 4 vCPUs (Intel Xeon).", "Our DFT code, r²SCAN single point with band energies, 2 runs (18 atoms, 32 k-points, bands at 5 k-points): 9 to 10 s each on 4 vCPUs (AMD EPYC)."]}}